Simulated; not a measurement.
{"formula": "HfNiIrGa", "space_group": "I-4m2", "property": "Bader charges", "method": {"name": "r²SCAN, with Bader's analysis of the density", "program": "our DFT code", "known_error": "In our tests on over 100 crystals, our DFT code's and VASP's mean charges of an element differed by 0.01 e in the median, and by about 0.3 e at most, in perchlorates, where our DFT code's match a calculation with all the electrons."}, "notes": ["A Bader charge is not an oxidation state: in a salt it's usually smaller, and in an alloy it also counts how the atoms share the space.", "Our own script averages the atoms' charges, and gives any maximum of the density on a bond between two like atoms of a non-metal or metalloid to those atoms.", "Electrons between the atoms, as in an electride, count as an atom's unless the density has a maximum there.", "The values leave out spin–orbit coupling."], "structure": {"cell": {"a": 4.023, "c": 7.292}, "sites": [["Hf", "2a", 0, 0, 0], ["Ni", "2c", 0, 0.5, 0.25], ["Ir", "2d", 0, 0.5, 0.75], ["Ga", "2b", 0, 0, 0.5]], "relaxed_in": "r²SCAN", "starting_structure": "a calculated one from the Alexandria database"}, "values": {"mean_charges_e": {"Hf": 1.68, "Ni": -0.34, "Ir": -1.57, "Ga": 0.22}, "mean_basin_volumes_Å3": {"Hf": 12.1, "Ni": 13.0, "Ir": 21.0, "Ga": 12.9}}, "ground_state": {"method": "r²SCAN", "program": "our DFT code", "energy_above_hull_meV_per_atom": 55, "magnetic_order": "none"}, "run_times": {"this_property": ["Our DFT code, r²SCAN single point with Bader charges (4 atoms, 3,456 k-points): 44 s on 4 vCPUs (AMD EPYC)."]}}